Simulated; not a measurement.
{"formula": "Sc2MgCu2", "space_group": "P4/mbm", "property": "optical response and colour of a metal", "method": {"name": "r²SCAN", "program": "dft", "known_error": "In our tests on 21 metals, its reflectance near 633 nm missed the measured one by 4 percentage points in the median, but by 19 to 28 in copper, TiN and AuAl₂, and in an earlier test by 38 in VN."}, "notes": ["The spectrum is that of independent particles, without local fields or spin–orbit coupling. The free electrons' damping isn't calculated, but taken as 0.1 eV. The transitions between bands are smeared by 0.1 eV, and their lifetimes, which would smooth peaks and dips, are left out.", "A reflectance is a flat surface's at normal incidence, and the colour is that of its mirror reflection in daylight. They and ε are means over polarisations. The film is free-standing and has that mean ε, and the sunlight is AM1.5G. The sphere is far smaller than the wavelength, and a value for a range is a mean over photon energy.", "r²SCAN puts the filled d bands of Cu too high, so any transitions from them begin too low, in a true metal by some tenths of an eV.", "The lowest plasmon is taken as the first energy at which ε₁ rises through zero with an ε₂ under 2, or under 5 if that zero is sharp. The strongest peak of energy loss can lie far higher. Over 8 eV ε₁ often grazes zero, so the plasmon can be many eV wide, and another zero could have counted. Its energy hasn't been tested against measurement."], "structure": {"cell": {"a": 7.389, "c": 3.336}, "sites": [["Sc", "4g", 0.164, 0.664, 0], ["Mg", "2b", 0, 0, 0.5], ["Cu", "4h", 0.3737, 0.8737, 0.5]], "relaxed_in": "r²SCAN", "starting_structure": "a calculated one from the Open Quantum Materials Database"}, "values": {"unscreened_plasma_energy_of_free_electrons_eV": 3.92, "least_unscreened_plasma_energy_over_polarisations_eV": 3.45, "polarisation_of_plasmon_and_onset": "along c", "lowest_plasmon_eV": 12.68, "interband_onset_eV": null, "reflectance_percent": {"450 nm": 52, "550 nm": 57, "633 nm": 58, "650 nm": 58}, "permittivity_at_633_nm": {"ε1": -6.0, "ε2": 15}, "interband_ε2": {"0.5 eV": 62, "0.75 eV": 47, "1 eV": 38, "1.25 eV": 26, "1.5 eV": 14, "2 eV": 15, "3 eV": 7.5, "5 eV": 6.5}, "plasmonic_quality_−ε1/ε2_at_633_nm": 0.39, "colour_CIELAB": {"L*": 80, "a*": 0, "b*": 5, "C*": 5}, "sunlight_absorbed_by_an_opaque_piece_percent": 37, "daylight_through_a_10_nm_film_percent": 33, "width_of_hyperbolic_range_eV": 0.0, "absorption_of_a_small_sphere_in_water_um2_per_um3": {"400 to 700 nm": 25, "700 to 1350 nm": 5.9}, "mean_interband_ε2_from_800_to_2500_nm": 36}, "ground_state": {"method": "r²SCAN", "program": "dft", "energy_above_hull_meV_per_atom": 0, "magnetic_order": "none"}, "notes_on_the_results": {"notes": ["The free electrons' plasma energy is 3.92 eV (3.4 across c and 4.7 along c). The plasmon is given for light polarised along c, where the crystal conducts best. That polarisation's ε₁ first rises through zero at 5.23 eV, but with an ε₂ of 5.5 that is too damped to count as a plasmon. The lowest zero that is sharp, or has little loss, is the plasmon at 12.68 eV.", "Up to 8 eV, the mean ε₂ of the transitions between bands has a local peak of 7.9 at 5.8 eV. For light polarised along c, the ε₂ of the transitions between bands is already over 1 at 0.3 eV, the lowest energy that is looked at, so no onset is given. A clear window, in which it stays under 1 just above the plasmon, is looked for only where the plasmon lies under 5 eV.", "At 633 nm, depending on the polarisation, it reflects 60% across c and 56% along c, a contrast of 4 points.", "The absorption of a small sphere of it in water has no strong, clear peak between 0.5 and 5 eV, but rises to 64 μm² per μm³ by 5 eV. The sphere's plasmon needs ε₁ near −3.5 and a small ε₂.", "From 4.23 eV to 5.22 eV, ε₁ is negative for one polarisation and positive for another, and that is the widest of several such stretches. But to count as hyperbolic it has to be larger in size than ε₂ in both, and no such range is 0.05 eV wide. Within that stretch it comes nearest at 4.80 eV, where ε is 1.5 + 6.2i across c and −1.7 + 5.7i along c."]}, "run_times": {"this_property": ["r²SCAN single point with independent-particle optics (10 atoms, 350 k-points, 175-point k-mesh for the optics, 148 bands, k·p interpolation between the k-points): 69 s on 4 vCPUs (AMD EPYC)."]}}